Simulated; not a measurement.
{"formula": "Mn2Fe3", "space_group": "C2/c", "property": "relaxed structure and formation energy", "method": {"name": "r²SCAN", "program": "dft", "known_error": "On magnetic metals in our tests, it missed measured formation enthalpies by 0.08 eV per atom and volumes by 2% on average. Its competing phases and elements may have used one too. Put on one zero, their energies agreed within 0.13 meV per atom in nine of ten, but about one magnetic run in fifty ended in another state."}, "notes": ["A learned potential took the relaxation's first steps, and DFT finished it. No distortion of lower symmetry was looked for, except any that an order of spins or orbitals brings, so the crystal may be unstable against one.", "The hull is built from a list of measured and predicted phases of these elements, in the same method. Most of those were relaxed by a learned potential and then loosely by DFT, which in a few left the potential's cell as it was.", "In our tests the cohesive energies of 22 transition metals missed by 0.4 eV per atom on average, and a compound carries its elements' errors in proportion.", "The states at the Fermi level are averaged over about 0.1 eV.", "A label such as Fe1 counts that element's sites, in the structure's order.", "The formation energy is relative to antiferromagnetic δ-Mn (lower in r²SCAN than its usual form) and ferromagnetic bcc Fe.", "r²SCAN puts the magnetic metals Cr, Fe and Co too low in energy beside many of their compounds, so one that has been made can seem unstable, most of all where that element is among its competing phases. In our tests, the formation energies of CoSb, Co₂P, Zr₂Co, HfCo₂, FeGe, FeSi and Cr₃Si lay about 0.1 to 0.2 eV per atom above measured ones, but those of Pt's alloys with Cr or Fe (CrPt₃, FePt, FePt₃ and Fe₃Pt) lay about as far below.", "r²SCAN can give a metal moments that are too large, or that the real one lacks, and can choose the wrong order.", "r²SCAN's large moments on Mn made several metals' volumes over 5% too large in our tests."], "caution": "Some of these results are doubtful; see the notes after them.", "structure": {"cell": {"a": 9.131, "b": 4.805, "c": 6.607, "beta": 113.64}, "sites": [["Mn", "8f", 0.1019, 0.1466, 0.4534], ["Fe", "4e", 0, 0.6301, 0.25], ["Fe", "8f", 0.1953, 0.3584, 0.1444]], "relaxed_in": "r²SCAN", "before_relaxation": {"source": "a calculated one from the Alexandria database", "space_group": "C2/c", "cell": {"a": 8.216, "b": 4.284, "c": 6.315, "beta": 110.88}, "sites": [["Mn", "8f", 0.1001, 0.1653, 0.4519], ["Fe", "4e", 0, 0.6663, 0.25], ["Fe", "8f", 0.2015, 0.3338, 0.1494]]}}, "values": {"formation_energy_eV_per_atom": 0.175, "energy_above_hull_meV_per_atom": 175, "cohesive_energy_eV_per_atom": 3.92, "band_gap_eV": 0.0, "states_at_fermi_level_per_eV_per_atom": 0.56, "unenhanced_sommerfeld_coefficient_mJ_per_K2_per_mol_of_atoms": 1.32, "density_g_per_cm3": 6.94, "volume_Å3_per_atom": 13.28, "magnetic_order": "ferromagnetic", "kind_of_order_is_decided_in_this_method": true, "net_moment_μB_per_formula_unit": 15.87, "dimensions_of_bonding": 3, "is_polar": false, "nearest_neighbours_Å": {"Fe–Fe": 2.5, "Mn–Fe": 2.56}, "neighbours": {"Mn": "9 Fe at 2.56 to 2.80 Å and 3 Mn (1 at 2.58, 1 at 2.60 and 1 at 2.71 Å) [anticuboctahedron]", "Fe1": "6 Fe (2 at 2.50, 2 at 2.52 and 2 at 2.81 Å) and 6 Mn (2 at 2.66, 2 at 2.71 and 2 at 2.80 Å) [anticuboctahedron]", "Fe2": "6 Fe at 2.50 to 2.81 Å and 6 Mn at 2.56 to 2.72 Å [anticuboctahedron]"}, "lowest_mixture_of_other_formulas": [{"formula": "Fe", "share_of_atoms": 0.6}, {"formula": "Mn", "share_of_atoms": 0.4}], "energy_above_that_mixture_meV_per_atom": 175}, "notes_on_the_results": {"notes": ["Another structure of this formula, one built by analogy with a form of Fe₃Ni₂, in space group P4/mmm, lies 48 meV per atom below the crystal. That structure has a formation energy of 0.127 eV per atom and 12.7 Å³ per atom, and is listed with 10 atoms in its primitive cell. On its own mesh of k-points, that structure's gap is zero in r²SCAN."]}, "run_times": {"relaxation_and_ground_state": ["The learned potential PET-OMat, first guess at the structure, which DFT may not use (10 atoms): 16 s on 4 vCPUs (Intel Xeon).", "r²SCAN single point, 14 runs (spin-polarised): from 20 s (10 atoms, 320 k-points, light settings) to 94 s (20 atoms, 160 k-points, light settings) on 4 vCPUs, summing to 10 min.", "r²SCAN single point, 11 runs (spin-polarised): from 9 s (20 atoms, 160 k-points, light settings) to 34 s (10 atoms, 700 k-points) on 16 vCPUs, summing to 3.0 min.", "r²SCAN single point, 2 runs (10 atoms, 320 k-points, spin-polarised, light settings): 4 s each on one H100 GPU.", "r²SCAN relaxation, 2 runs (10 atoms, spin-polarised): 5 s (700 k-points, 5 steps) and 6 s (400 k-points, 11 steps) on one H100 GPU.", "r²SCAN relaxation, 4 runs (spin-polarised): from 16 s (10 atoms, 384 k-points, 6 steps) to 38 s (10 atoms, 288 k-points, 11 steps) on 16 vCPUs (AMD EPYC), summing to 91 s.", "r²SCAN single point (10 atoms, 450 k-points, spin-polarised, light settings): 2.2 min on one H100 GPU.", "r²SCAN single point (10 atoms, 450 k-points, spin-polarised, light settings): 3.1 min on 16 vCPUs (AMD EPYC).", "r²SCAN single point, with its SCF unconverged (10 atoms, 450 k-points, spin-polarised, light settings): 11 min on 4 vCPUs (Intel Xeon 6975P-C).", "r²SCAN single point with band energies (10 atoms, 700 k-points, bands at 216 k-points, spin-polarised): 20 s on 16 vCPUs (AMD EPYC).", "r²SCAN single point with band energies (10 atoms, 700 k-points, bands at 216 k-points, spin-polarised): 4 s on one H100 GPU.", "Together these used 3.5 vCPU-hours and 2.5 min of an H100."]}}